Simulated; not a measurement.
{"formula": "RbTaSBr4", "space_group": "C2", "property": "spin–orbit splittings at the band edges", "method": {"name": "r²SCAN with spin–orbit coupling", "program": "dft", "known_error": "In our tests on 11 semiconductors with no atom heavier than tellurium, r²SCAN's split-off energies were typically 5% under the measured ones (in Carrier and Wei, arXiv:cond-mat/0403409), while its gaps are usually too narrow, and its spin splittings have had only one test against measurement (Sakano et al., arXiv:1205.3005)."}, "notes": ["The bands, and so the gap, were made self-consistent with spin–orbit coupling, with no atom moved.", "Coordinates of k are in the reciprocal axes of the conventional cell.", "The remaining notes are on the crystal's structure and ground state.", "The gap of a halide in r²SCAN+rVV10 is typically 25 to 35% too narrow, by our tests."], "caution": "The crystal's structure or ground state is in some doubt; see the notes after the results.", "values": {"r²SCAN_gap_without_the_coupling_eV": 2.25, "r²SCAN_gap_with_the_coupling_eV": 2.19, "valence_top_at": "near k = (0.17, 0.58, −0.1)", "conduction_bottom_at": "near k = (0.89, 0, 0.01)", "valence_spin_splitting_meV": 28, "conduction_spin_splitting_meV": 20, "conduction_spin_splitting_coefficient_α_eV_Å": 0.18}, "structure": {"cell": {"a": 12.012, "b": 5.156, "c": 7.323, "beta": 109.76}, "sites": [["Rb", "2a", 0, 0, 0], ["Ta", "2b", 0, 0.4178, 0.5], ["S", "2b", 0, 0.9983, 0.5], ["Br", "4c", 0.1487, 0.5061, 0.3335], ["Br", "4c", 0.1608, 0.5075, 0.8228]], "relaxed_in": "r²SCAN+rVV10", "starting_structure": "a calculated one, made by putting other elements into a structure from the Materials Project or the Crystallography Open Database and relaxing it with the learned potential PET-OMat"}, "ground_state": {"method": "r²SCAN+rVV10", "program": "dft", "energy_above_hull_meV_per_atom": 24, "magnetic_order": "none"}, "notes_on_the_results": {"notes": ["Without the coupling, neither edge is a threefold level that lies clear of the other bands, so no split-off energy is given.", "Spins at the valence edge: the band's two branches lie 28 meV apart. The edge is a valley away from the k-points at which time reversal makes them meet, so it has no linear coefficient. Of such points the band comes nearest to the edge at the zone-boundary point k = (0.5, 0.5, 0), 56 meV lower, near which its branches part by 2αk, with α of 0.15 eV Å roughly along [1 −3 1] and 0.08 across it.", "Spins at the conduction edge: the band's two branches lie 20 meV apart. The edge lies 0.059 Å⁻¹ from the zone-boundary point k = (1, 0, 0), where time reversal makes them meet, and 3.3 meV lower than the band there. Near that point they part by 2αk, with a linear coefficient α of 0.18 eV Å roughly along [3 0 −1] and next to nothing across it. The spins keep mostly to one axis, along [1 0 −2]. Their component along it makes up 100% of their squared length, with each direction of k weighted by its splitting squared. Rashba's pattern makes up 15% of the spins' squared length, with the same weights.", "The remaining notes are on the crystal's structure and ground state.", "The crystal's strongest bonds, judged by their lengths, formed layers before its relaxation, and now form a three-dimensional network."]}, "run_times": {"this_property": ["r²SCAN single point, 2 runs (7 atoms): 12 s (48 k-points) and 18 s (200 k-points) on 4 vCPUs (Intel Xeon).", "r²SCAN single point with band energies, 3 runs (7 atoms, 48 k-points): from 11 s (bands at 15 k-points) to 27 s (bands at 88 k-points) on 4 vCPUs, summing to 50 s.", "r²SCAN+SOC single point with band energies (7 atoms, 48 k-points, with a search for the band edges over many further k-points): 21 s on 16 vCPUs (AMD EPYC).", "Together these used 11 vCPU-minutes."]}}